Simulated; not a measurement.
{"formula": "LiY(CO3)2", "space_group": "C2/c", "property": "band gap", "method": {"name": "HSE06, without phonons or spin–orbit coupling, but for the values that name the coupling", "program": "dft"}, "notes": ["HSE06's band edges were sought on its k-mesh, at points where the ground state's bands lie at or near their edges, and where its own levels pointed to a narrower gap. So a place that symmetry doesn't fix is usually taken from those bands, and is only rough.", "Coordinates of k are in the reciprocal axes of the conventional cell."], "values": {"band_gap_eV": 6.78, "gap_type": "indirect", "valence_top_at": "zone-boundary point k = (1, 0, 0)", "conduction_bottom_at": "near k = (0.28, 0, −0.12)", "least_direct_gap_eV": 7.07, "least_direct_gap_at": "near k = (0.59, 0, −0.24)", "band_gap_with_spin_orbit_eV": 6.78}, "structure": {"cell": {"a": 9.701, "b": 7.593, "c": 6.697, "beta": 123.93}, "sites": [["Li", "4e", 0, 0.2461, 0.25], ["Y", "4e", 0, 0.8045, 0.25], ["C", "8f", 0.2288, 0.449, 0.6296], ["O", "8f", 0.1184, 0.3306, 0.5627], ["O", "8f", 0.1193, 0.0746, 0.1902], ["O", "8f", 0.1987, 0.4049, 0.0182]], "relaxed_in": "r²SCAN", "starting_structure": "a guess, made by putting other elements into another crystal's structure, and relaxing or resizing it with learned potentials"}, "ground_state": {"method": "r²SCAN", "program": "dft", "energy_above_hull_meV_per_atom": 0, "band_gap_eV": 5.49, "magnetic_order": "none"}, "notes_on_the_results": {"notes": ["Spin–orbit coupling doesn't change the gap in r²SCAN on this structure, and so is taken not to change HSE06's."], "on_the_method": {"known_error": "In our tests on 19 crystals other than halides to which it gave over 6 eV, HSE06 missed the measured gap, mostly an edge of absorption, by 0.65 eV on average, and was usually too narrow."}}, "run_times": {"this_property": ["HSE06 single point with band energies (20 atoms, 3×3×3 k-mesh, bands at 7 k-points): 14 s on 16 vCPUs (Intel Xeon).", "r²SCAN+SOC single point with band energies (20 atoms, 48 k-points, with a search for the band edges over many further k-points): 11 s on 16 vCPUs (Intel Xeon).", "Together these used 6.7 vCPU-minutes.", "Of these, the runs added for a study of the band edges with spin–orbit coupling (methods run: r²SCAN+SOC) used 2.9 vCPU-minutes.", "A calculation may also rest on runs that weren't added for it."]}}